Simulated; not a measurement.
{"formula": "Mn2FeGe", "space_group": "F-43m", "property": "phonon-limited electrical resistivity", "method": {"name": "An attempt at harmonic phonons and their coupling to each spin's electrons by linear response in PBEsol, without spin–orbit coupling, and then at the Boltzmann equation with the spins held as they came out, whose result our own script scales to the converged plasma energies", "program": "dft"}, "notes": ["Magnons and disorder of the spins are left out. They add to the resistivity and mix the two spins' currents, the more so the nearer the ordering temperature is, which isn't calculated here.", "These numbers are for spins that are held in order, which can itself make directions differ. If the real crystal orders only below 300 K, or not at all, then at 300 K its current isn't polarised, and any disordered moments may scatter more than the phonons do.", "It's in PBEsol since we don't run r²SCAN's linear response on magnets.", "The remaining notes are on the crystal's structure and ground state.", "r²SCAN puts the magnetic metals Cr, Fe and Co too low in energy beside many of their compounds, so one that has been made can seem unstable, most of all where that element is among its competing phases.", "r²SCAN can give a metal moments that are too large, or that the real one lacks, and can choose the wrong order.", "r²SCAN's large moments on Mn made several metals' volumes over 5% too large in our tests."], "caution": "Some of these results are doubtful; see the notes after them.", "structure": {"cell": {"a": 5.907}, "sites": [["Mn", "4a", 0, 0, 0], ["Mn", "4c", 0.25, 0.25, 0.25], ["Fe", "4b", 0.5, 0.5, 0.5], ["Ge", "4d", 0.75, 0.75, 0.75]], "relaxed_in": "r²SCAN", "starting_structure": "a calculated one from the Open Quantum Materials Database"}, "values": {"resistivity_300K_microohm_cm": null}, "ground_state": {"method": "r²SCAN", "program": "dft", "energy_above_hull_meV_per_atom": 88, "magnetic_order": "antiferromagnetic"}, "notes_on_the_results": {"notes": ["No value is given. PBEsol loses or turns 68% of its moments, so the response would be of another state than the ground state's. Either state may be the real one.", "It is a semimetal or a poor metal, with a plasma energy of 1.08 eV and 0.33 states per eV per atom in PBEsol for both spins together, whose few or slow carriers depend too much on the functional and the mesh. The run's numbers follow all the same. They may be far off.", "The DFT code relaxed the crystal again in PBEsol, starting from the ground state's magnetic order, where its volume is 13.9% smaller. The moments within its atoms' spheres are 70% below the ground state's. Linear response gave its harmonic phonons and their coupling to each spin's electrons, on a mesh that stands for a supercell 11 Å wide.", "With the spins held as they came out, the Boltzmann equation gives a perfect crystal 56.9 μΩ cm from phonons at 300 K, as the inverse of its mean conductivity. Its principal values are 55.9, 55.9 and 59.1. The mean free path, weighted by the current, comes out at 18.3 nm, far over the 4.93 that λ_tr and the carriers' speeds give, so it isn't among the values. A few carriers with next to nowhere to scatter to probably swamp its mean, and may make the resistivity too low.", "Carriers, in PBEsol: those of each spin have a plasma energy of 0.76 eV and 0.16 states per eV per atom, with λ = 0.13 and λ_tr = 0.11. λ_tr counts each collision by how much it turns the current.", "The two spins conduct alike along every direction, so the current isn't polarised.", "By Drude's formula, the resistivity is scaled from the plasma energies on the Fermi surface's mesh to the converged ones. On half as many points along each axis of that mesh, it differs by up to 18%. For a spin that carries much of the current, the density of states on the mesh for the Fermi surface is 5% above the converged one, so λ is probably about as much too high. The phonons' own mesh wasn't refined. At q = (0.25, 0.75, 0.25) and q = (0.25, −0.25, 0.25) in the reciprocal axes of the cell that is given, where a distortion would double the magnetic cell, the phonons are merely interpolated, so an instability there could be missed.", "The remaining notes are on the crystal's structure and ground state.", "Another structure of this formula, one built by analogy with a form of Co₂FeGe, in space group Fm-3m, lies 25 meV per atom below the crystal.", "In its magnetic order, a distortion strains the crystal by up to 1.7% and shifts atoms by up to 0.03 Å, which is averaged out in the structure that is given."], "on_the_method": {"known_error": "It leaves out magnons and disorder of the spins, and in our tests it gave 0.24 to 0.79 times the measured resistivities of seven magnets that are ordered at 300 K, and Fe's current a polarisation of 21%, against 77% measured in a film (arXiv:2412.20531). Those runs had passed the checks that this one failed."}}, "run_times": {"this_property": ["PBEsol single point, 2 runs (8 atoms, spin-polarised): 8 s (108 k-points) and 21 s (1,323 k-points) on 4 vCPUs (AMD EPYC).", "PBEsol relaxation, 2 runs (8 atoms, spin-polarised): 10 s (500 k-points, 2 steps) and 12 s (392 k-points, 7 steps) on 16 vCPUs (AMD EPYC).", "PBEsol DFPT electron–phonon coupling with its ground state and Boltzmann resistivity (8 atoms, 432 k-points, 16-point q-mesh, 8,192-point fine k- and q-mesh, spin-polarised): 52 min on 60 vCPUs (Intel Xeon).", "Together these used 52 vCPU-hours."]}}